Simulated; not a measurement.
{"formula": "La2Mo2O9", "space_group": "P1", "property": "electronic permittivity and Born charges", "method": {"name": "HSE06 perturbation theory, with the ions held, on the structure from r²SCAN", "program": "dft", "known_error": "In our tests of HSE06 on 19 crystals without moments, the electronic permittivity was typically 2% from the measured one, and at worst 35% too low."}, "notes": ["The indices and the reflectance, at normal incidence, hold well below the gap and above the vibrations, and the polarisability is by Clausius and Mossotti's relation. A single permittivity is a mean over directions, and the single index and the reflectance follow from the mean electronic permittivity. The principal indices are listed lowest first, and the birefringence is their spread.", "Tensors have x along a and y in the plane of a and b, and a Born tensor is that of the atom at its site's listed position, with a row for each direction of the field. An element's sites are numbered in the structure's order.", "The structure's stability wasn't tested in HSE06.", "The remaining notes are on the crystal's structure and ground state.", "In a wide-gap oxide of Ti, V, Nb, Ta, Mo or W, the gap in r²SCAN is typically 0 to 15% below the measured edge of absorption, by our tests."], "structure": {"cell": {"a": 7.177, "b": 7.218, "c": 7.234, "alpha": 92.16, "beta": 91.44, "gamma": 90.25}, "sites": [["La", "1a", 0, 0, 0], ["La", "1a", 0.1788, 0.3116, 0.5004], ["La", "1a", 0.5089, 0.7889, 0.7454], ["La", "1a", 0.7367, 0.5184, 0.1749], ["Mo", "1a", 0.1838, 0.4555, 0.9768], ["Mo", "1a", 0.54, 0.9807, 0.1941], ["Mo", "1a", 0.6447, 0.3268, 0.638], ["Mo", "1a", 0.986, 0.8391, 0.5221], ["O", "1a", 0.0073, 0.9789, 0.3311], ["O", "1a", 0.0354, 0.6508, 0.0186], ["O", "1a", 0.057, 0.3222, 0.1623], ["O", "1a", 0.1034, 0.249, 0.8216], ["O", "1a", 0.1936, 0.8891, 0.6456], ["O", "1a", 0.2786, 0.5353, 0.7508], ["O", "1a", 0.3507, 0.9228, 0.0248], ["O", "1a", 0.3937, 0.1151, 0.3419], ["O", "1a", 0.3989, 0.4774, 0.0993], ["O", "1a", 0.5012, 0.1459, 0.7082], ["O", "1a", 0.5233, 0.4684, 0.4791], ["O", "1a", 0.6243, 0.8214, 0.3707], ["O", "1a", 0.6901, 0.8085, 0.0246], ["O", "1a", 0.6962, 0.1609, 0.1262], ["O", "1a", 0.7061, 0.4787, 0.8285], ["O", "1a", 0.8261, 0.9038, 0.697], ["O", "1a", 0.8424, 0.2508, 0.5217], ["O", "1a", 0.974, 0.6017, 0.4476]], "relaxed_in": "r²SCAN", "starting_structure": "a calculated one from the Alexandria database"}, "values": {"electronic_permittivity": 4.03, "refractive_index": 2.01, "principal_refractive_indices": [1.968, 1.998, 2.054], "birefringence": 0.085, "reflectance_below_the_gap": 0.112, "electronic_polarisability_Å3_per_formula_unit": 22.4, "electronic_permittivity_tensor": [[4.02, 0.02, -0.12], [0.02, 3.94, 0.08], [-0.12, 0.08, 4.13]], "born_charges_e": [{"site": "La1", "mean": 4.64, "tensor": [[4.47, 0.17, -0.35], [0.69, 4.95, -0.53], [0.08, -0.01, 4.5]]}, {"site": "La2", "mean": 4.75, "tensor": [[5.04, -0.36, -0.36], [-0.95, 3.87, 0.62], [-0.46, 0.87, 5.35]]}, {"site": "La3", "mean": 4.57, "tensor": [[4.7, 0.77, 0.3], [0.34, 4.6, 0], [-0.42, -0.39, 4.4]]}, {"site": "La4", "mean": 4.66, "tensor": [[4.79, 0.09, 0.24], [0.13, 4.75, 0.47], [0.2, -0.25, 4.43]]}, {"site": "Mo1", "mean": 5.52, "tensor": [[5.39, 0.59, -0.98], [0.56, 5.01, -0.43], [-1.09, -0.43, 6.16]]}, {"site": "Mo2", "mean": 5.54, "tensor": [[5.35, -0.83, -0.35], [-1.07, 5.36, 0.81], [-0.64, 0.71, 5.92]]}, {"site": "Mo3", "mean": 4.27, "tensor": [[4.38, -0.42, -0.53], [0.55, 4.22, 0.18], [-0.04, 0.64, 4.22]]}, {"site": "Mo4", "mean": 4.77, "tensor": [[4.6, 0.27, 0.19], [-0.12, 4.48, 0.04], [0.48, 0.37, 5.23]]}, {"site": "O1", "mean": -2.02, "tensor": [[-1.01, -0.24, 0.33], [-0.2, -1.7, 1.1], [0.18, 1.21, -3.35]]}, {"site": "O2", "mean": -2.17, "tensor": [[-2.26, 1.09, 0.68], [1.22, -3.14, -0.2], [0.57, -0.31, -1.12]]}, {"site": "O3", "mean": -2.61, "tensor": [[-2.19, -0.44, 0.73], [-0.48, -2.44, 0.56], [0.76, 0.83, -3.21]]}, {"site": "O4", "mean": -2.33, "tensor": [[-1.3, -0.91, 0.02], [-0.95, -2.9, -0.3], [0.08, -0.39, -2.79]]}, {"site": "O5", "mean": -1.94, "tensor": [[-3.08, -0.23, -1.26], [-0.15, -1.03, -0.16], [-1.38, -0.13, -1.71]]}, {"site": "O6", "mean": -2.49, "tensor": [[-2.05, -0.75, 0.96], [-0.81, -2.1, 0.4], [0.86, 0.31, -3.32]]}, {"site": "O7", "mean": -2.2, "tensor": [[-2.95, -0.08, -1.08], [-0.05, -1.16, -0.64], [-0.95, -0.7, -2.51]]}, {"site": "O8", "mean": -2.4, "tensor": [[-2.59, 1.35, 1.32], [1.51, -2.15, -1.46], [1.6, -1.48, -2.46]]}, {"site": "O9", "mean": -1.98, "tensor": [[-3.61, -0.4, -1.24], [-0.38, -0.8, 0.08], [-1.07, 0.05, -1.53]]}, {"site": "O10", "mean": -1.8, "tensor": [[-1.58, -0.84, 0.27], [-0.93, -2.77, 0.52], [0.21, 0.43, -1.04]]}, {"site": "O11", "mean": -1.87, "tensor": [[-1.71, 0.51, -0.44], [0.26, -1.71, 0.62], [-0.27, 0.63, -2.19]]}, {"site": "O12", "mean": -2.18, "tensor": [[-1.49, 0.82, -0.63], [0.75, -2.28, 0.87], [-0.54, 1.03, -2.76]]}, {"site": "O13", "mean": -2.71, "tensor": [[-2.48, 0.28, 0.16], [0.6, -2.78, -0.41], [0.19, -0.58, -2.86]]}, {"site": "O14", "mean": -2.11, "tensor": [[-2.2, -0.91, 0.75], [-1.08, -2.96, 0.26], [0.65, 0.41, -1.17]]}, {"site": "O15", "mean": -1.9, "tensor": [[-1.02, 0.03, -0.26], [-0.07, -1.86, -1.09], [-0.39, -1.14, -2.81]]}, {"site": "O16", "mean": -2.11, "tensor": [[-2.58, 0.1, 0.98], [0.12, -1.03, -0.33], [1.02, -0.56, -2.72]]}, {"site": "O17", "mean": -1.89, "tensor": [[-3.39, 0.47, 0.94], [0.35, -1.05, -0.21], [0.83, -0.24, -1.24]]}, {"site": "O18", "mean": -2.01, "tensor": [[-1.22, -0.14, -0.39], [0.14, -3.38, -0.77], [-0.47, -0.88, -1.43]]}]}, "ground_state": {"method": "r²SCAN", "program": "dft", "energy_above_hull_meV_per_atom": 22, "magnetic_order": "none"}, "notes_on_the_results": {"notes": ["The remaining notes are on the crystal's structure and ground state.", "Another structure of this formula, one built by analogy in space group P-1, lies 22 meV per atom below the crystal."]}, "run_times": {"this_property": ["HSE06 single point (26 atoms, 8 k-points): 35 s on 16 vCPUs (Intel Xeon).", "HSE06 DFPT permittivity and Born charges with their ground state (26 atoms, 8 k-points, further k-points of its own for the field's response): 3.1 min on 16 vCPUs (Intel Xeon).", "Together these used 59 vCPU-minutes."]}}